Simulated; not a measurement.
{"material": "amorphous Zr₅₄Ni₄₆", "family": "amorphous metals", "design": {"base": "Zr", "second": "Ni", "second_percent": 46, "third": null, "third_percent": 0, "fourth": null, "fourth_percent": 0}, "nominal_atomic_percent": {"Ni": 46.0, "Zr": 54.0}, "method": "One cell of this glass, which learned potentials quenched from the melt and DFT then relaxed. One cell's values scatter about the glass's. So fast a quench leaves more disorder than a real glass has, and the composition may really crystallise or unmix. VASP then calculated the cells in r²SCAN at one k-point, without spin. A cell counts as relaxed if no force is over 0.15 eV/Å. For the moduli, our DFT code relaxed the atoms of this cell further, to a tolerance of 0.01 eV/Å, in r²SCAN at one k-point, at VASP's volume and with spin treated as in VASP. No atom moved by more than 0.03 Å. Our DFT code then relaxed the atoms again under each of six strains, at ±1%. A cell gives no moduli if an atom then moves by over 0.15 Å. One k-point is coarse for a metal, so a finer mesh could move the moduli either way. The moduli are Voigt's averages, an upper bound. Neighbours are counted within the mean of their solid-angle shells, and their means are over the atoms. The mean bond length averages each kind of bond's median. The formation energy is from the elements' crystals and molecules, whose runs had their own cutoff and k-meshes, with no correction.", "check_against_measurements": {"summary": "Against measurements on amorphous metals, this method's mean error, and its root-mean-square error in a change, were: density 3% high and 9% (31 cases); Young's modulus 9% low and 17% (58 cases, and 2 with no value). Over amorphous materials of all sorts, they were 1% high and 2% for 50 bond lengths, and 1% high and 13% for 53 coordination numbers. No formation energy or thermal conductivity was compared. Magnetisations were compared almost only for alloys rich in Fe, Co and Ni. The spins start parallel, so a dilute alloy can keep a moment here and really be no ferromagnet, as Co₄₅Y₅₅ did, with 0.12 T. Moduli for which DFT relaxed the atoms under strain, as here, weren't compared with measurements. In those that were, a learned potential proposed how the atoms shift, which relaxes them less fully, and so gives stiffer values. So this record's method is probably further below measured moduli, on average, than that comparison shows.", "properties": {"density": {"bar": "missed, with an error in a change of 9%, against a bar of 5.5% and 80% for predicting no change", "least_change_taken_as_resolved": "10%"}, "Young's modulus": {"bar": "unchecked", "least_change_taken_as_resolved": "22%"}}}, "atoms_in_the_cell": {"Ni": 46, "Zr": 54}, "density_g_per_cm3": 7.397, "youngs_modulus_gpa": 74.599, "mean_coordination": 12.18, "mean_bond_length_angstrom": 2.904, "formation_energy_ev_per_atom": -0.283, "bulk_modulus_gpa": 130.237, "shear_modulus_gpa": 26.556, "failures": [], "structure_from_the_learned_potential": {"cubic_cell_side_angstrom": 11.98, "positions_angstrom": {"Ni": [[9.44, 2.776, 5.661], [7.239, 7.421, 7.177], [9.792, 11.844, 0.218], [11.529, 11.36, 4.508], [4.513, 10.676, 6.835], [7.596, 0.679, 10.683], [4.407, 5.179, 10.684], [7.62, 11.836, 4.196], [1.538, 4.329, 4.582], [0.136, 6.233, 5.353], [3.573, 5.654, 8.345], [10.378, 4.13, 9.815], [11.791, 3.268, 2.54], [7.63, 7.54, 9.617], [1.377, 4.444, 0.789], [3.098, 7.383, 9.901], [10.509, 9.69, 10.895], [2.458, 9.304, 6.498], [8.846, 5.854, 8.21], [7.243, 1.475, 6.394], [5.275, 6.543, 2.518], [0.758, 0.653, 2.828], [9.057, 9.6, 1.148], [3.296, 5.029, 2.592], [6.913, 2.077, 0.872], [5.125, 5.469, 6.452], [7.276, 5.032, 3.644], [7.204, 9.286, 3.429], [2.507, 0.741, 0.828], [8.155, 11.623, 8.303], [10.596, 2.283, 7.787], [3.243, 9.294, 11.813], [6.396, 9.644, 8.537], [8.709, 7.655, 11.686], [10.683, 7.176, 3.325], [3.288, 3.368, 9.29], [10.409, 9.64, 5.98], [1.391, 8.536, 1.446], [0.299, 0.664, 7.469], [3.185, 7.811, 2.823], [5.471, 11.109, 3.054], [3.488, 1.042, 10.149], [2.878, 2.161, 5.33], [8.539, 3.93, 1.687], [11.006, 7.557, 7.345], [6.227, 6.61, 0.127]], "Zr": [[0.912, 6.011, 2.741], [10.137, 1.206, 2.85], [5.876, 2.707, 10.589], [0.94, 8.588, 10.65], [5.653, 8.949, 1.494], [4.73, 3.907, 4.437], [0.609, 8.722, 4.597], [7.1, 10.107, 6.015], [6.204, 5.496, 8.864], [7.571, 11.681, 1.573], [1.472, 7.256, 7.666], [5.782, 0.205, 8.608], [2.217, 2.677, 2.83], [4.887, 11.524, 11.651], [5.322, 8.28, 10.503], [10.315, 0.151, 9.603], [0.021, 2.22, 5.294], [8.235, 2.685, 8.546], [10.048, 4.597, 3.825], [3.249, 10.027, 9.048], [3.05, 6.512, 5.021], [2.853, 10.616, 2.131], [5.149, 3.035, 7.469], [8.187, 6.9, 2.093], [7.853, 10.119, 10.825], [5.859, 4.379, 1.421], [9.147, 9.127, 8.219], [10.839, 4.846, 0.493], [9.591, 9.899, 3.596], [3.337, 6.635, 0.525], [2.148, 4.077, 7.006], [9.206, 2.329, 11.68], [0.254, 10.183, 7.721], [6.245, 7.131, 4.724], [4.828, 1.377, 2.221], [4.698, 7.96, 7.366], [10.925, 4.77, 7.221], [1.476, 5.317, 10.194], [7.65, 4.567, 6.142], [7.472, 2.378, 3.748], [9.609, 0.199, 6.163], [10.535, 6.818, 9.855], [0.169, 1.818, 0.391], [0.564, 2.532, 9.42], [5.097, 0.659, 5.29], [2.795, 0.928, 7.748], [10.999, 7.867, 0.913], [4.241, 9.427, 4.536], [1.985, 11.606, 5.099], [3.179, 3.066, 11.844], [1.332, 11.62, 10.61], [8.095, 5.115, 11.066], [9.326, 7.284, 5.485], [11.782, 10.734, 1.375]]}}, "structure_relaxed_by_dft": {"cubic_cell_side_angstrom": 11.963, "positions_angstrom": {"Ni": [[9.431, 2.78, 5.682], [7.233, 7.449, 7.167], [9.873, 11.83, 0.222], [11.432, 11.368, 4.428], [4.571, 10.576, 6.857], [7.662, 0.675, 10.684], [4.551, 5.106, 10.71], [7.571, 11.802, 4.185], [1.546, 4.325, 4.599], [0.172, 6.205, 5.336], [3.573, 5.721, 8.466], [10.402, 4.107, 9.854], [11.79, 3.289, 2.499], [7.589, 7.528, 9.587], [1.428, 4.488, 0.76], [3.016, 7.441, 9.938], [10.436, 9.68, 10.774], [2.471, 9.381, 6.44], [8.841, 5.882, 8.129], [7.184, 1.501, 6.37], [5.259, 6.658, 2.572], [0.758, 0.729, 2.838], [9.047, 9.637, 1.114], [3.339, 5.022, 2.587], [7.007, 2.088, 0.962], [4.979, 5.39, 6.49], [7.301, 4.98, 3.656], [7.138, 9.119, 3.447], [2.507, 0.751, 0.834], [8.119, 11.575, 8.256], [10.531, 2.299, 7.783], [3.273, 9.299, 11.804], [6.412, 9.591, 8.512], [8.621, 7.692, 11.684], [10.646, 7.12, 3.301], [3.353, 3.446, 9.29], [10.41, 9.656, 5.986], [1.357, 8.583, 1.356], [0.224, 0.68, 7.478], [3.121, 7.829, 2.691], [5.466, 11.032, 3.017], [3.51, 1.078, 10.067], [2.883, 2.121, 5.35], [8.553, 3.987, 1.693], [11.031, 7.544, 7.346], [6.198, 6.63, 0.133]], "Zr": [[0.915, 6.028, 2.715], [10.134, 1.243, 2.84], [5.967, 2.649, 10.662], [0.858, 8.61, 10.61], [5.651, 8.968, 1.389], [4.734, 3.814, 4.496], [0.572, 8.683, 4.58], [7.112, 10.02, 5.987], [6.237, 5.407, 8.811], [7.585, 11.653, 1.56], [1.503, 7.284, 7.599], [5.772, 0.17, 8.656], [2.232, 2.693, 2.834], [4.831, 11.489, 11.626], [5.286, 8.241, 10.392], [10.255, 0.199, 9.596], [0.01, 2.255, 5.316], [8.192, 2.682, 8.602], [10.03, 4.571, 3.802], [3.197, 10.04, 9.028], [3.084, 6.502, 4.923], [2.882, 10.628, 2.151], [5.175, 2.854, 7.529], [8.187, 6.858, 2.1], [7.769, 10.13, 10.793], [5.854, 4.392, 1.497], [9.145, 9.151, 8.202], [10.874, 4.891, 0.485], [9.504, 9.855, 3.591], [3.389, 6.587, 0.476], [2.253, 4.09, 6.983], [9.257, 2.372, 11.706], [0.259, 10.216, 7.774], [6.275, 7.002, 4.797], [4.864, 1.38, 2.236], [4.687, 7.897, 7.325], [10.975, 4.785, 7.244], [1.382, 5.392, 10.198], [7.616, 4.482, 6.154], [7.432, 2.34, 3.762], [9.555, 0.204, 6.117], [10.421, 6.82, 9.832], [0.216, 1.848, 0.352], [0.61, 2.575, 9.319], [5.055, 0.534, 5.272], [2.734, 0.813, 7.694], [10.925, 7.921, 0.926], [4.24, 9.317, 4.496], [1.854, 11.577, 5.056], [3.197, 3.051, 11.788], [1.305, 11.644, 10.593], [8.074, 5.108, 11.135], [9.364, 7.266, 5.498], [11.775, 10.754, 1.51]]}}, "run_times": ["tight r²SCAN relaxation in our DFT code, 6 runs (100 atoms): 32 to 87 s each on 16 vCPUs (AMD EPYC, Intel Xeon).", "r²SCAN relaxations in our DFT code at a strain of each sign, 26 runs (100 atoms): 72 to 450 s each on 16 vCPUs (AMD EPYC, Intel Xeon)."]}